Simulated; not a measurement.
{"formula": "Ga(NH3)F3", "space_group": "Aem2", "property": "Pockels effect", "method": {"name": "r²SCAN perturbation theory for χ⁽²⁾, the Raman tensors and the Born charges, and r²SCAN+rVV10 finite displacements for the vibrations at Γ, in a clamped cell at 0 K and at low optical frequency", "program": "The DFT code, with our own scripts for combining those by Veithen, Gonze and Ghosez's formula", "known_error": "In our tests of χ⁽²⁾, from which the electrons' part follows, on 17 crystals with gaps over 1.5 eV in r²SCAN, a main entry was typically 15% from the one measured with infrared light and at worst 3 times it, in NaNO₂, and small entries were far rougher."}, "notes": ["The electrons' response keeps r²SCAN's own gap, which is about 6.4 eV on its k-mesh, though a mesh can miss the band edges. The electrons' part of r doesn't rest on the vibrations, and is given for its own best directions.", "The groups that contain hydrogen are held in one orientation here. In a real crystal such groups often turn or are disordered, which can average their share of the effect away.", "The remaining notes are on the crystal's structure and ground state.", "The gap in r²SCAN+rVV10 is typically 20 to 30% too narrow, by our tests."], "structure": {"cell": {"a": 5.416, "b": 5.428, "c": 9.566}, "sites": [["Ga", "4c", 0.2514, 0.25, 0], ["N", "4c", 0.2022, 0.25, 0.2038], ["H", "4c", 0.0198, 0.25, 0.2319], ["H", "8d", 0.2813, 0.0981, 0.2481], ["F", "4a", 0, 0, 0.4765], ["F", "4b", 0.5, 0, 0.0175], ["F", "4c", 0.2951, 0.25, 0.8087]], "relaxed_in": "r²SCAN+rVV10", "starting_structure": "a measured one from the Crystallography Open Database"}, "values": {"largest_r_pm_per_V": null, "largest_n3r_pm_per_V": null, "largest_n3r_over_the_permittivity_along_the_field_pm_per_V": null, "largest_electrons_part_pm_per_V": 0.39, "refractive_indices_for_light_polarised": {"along a": 1.507, "along b": 1.514, "along c": 1.515}}, "ground_state": {"method": "r²SCAN+rVV10", "program": "dft", "energy_above_hull_meV_per_atom": 0, "magnetic_order": "none"}, "notes_on_the_results": {"notes": ["No r is given. A vibration at Γ is imaginary, at 57i cm⁻¹, so in r²SCAN+rVV10 the crystal would distort, unless zero-point motion or heat holds it. The ions' response is given only at a minimum. That vibration's kinetic energy is 100% F. Moving the atoms along the vibration at 57i cm⁻¹ would lower the space group to Pc."]}, "run_times": {"this_property": ["r²SCAN DFPT Raman tensors and χ⁽²⁾ with their ground state (16 atoms, 3×3×3 k-mesh, 4×4×4 k-mesh for the density and further k-points of its own for the field's response): 20 s on 16 vCPUs (AMD EPYC).", "r²SCAN+rVV10 finite-difference Γ-point phonons with their ground state (16 atoms, 72 k-points): 55 s on 16 vCPUs (AMD EPYC).", "r²SCAN DFPT permittivity and Born charges with their ground state (16 atoms, 72 k-points, further k-points of its own for the field's response): 9 s on 16 vCPUs (AMD EPYC).", "Together these used 22 vCPU-minutes."]}}